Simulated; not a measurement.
{"formula": "Li2SrPbSb2", "space_group": "P-3m1", "property": "band gap", "method": {"name": "HSE06, without phonons or spin–orbit coupling, but for the values that name the coupling", "program": "dft", "known_error": "In our tests on 56 compounds of Tl, Pb or Bi, HSE06 without spin–orbit coupling missed the measured gap by 0.5 eV on average, and was usually too wide."}, "notes": ["HSE06's band edges were sought on its k-mesh, at points where the ground state's bands lie at or near their edges, and where its own levels pointed to a narrower gap. So a place that symmetry doesn't fix is usually taken from those bands, and is only rough.", "The change that spin–orbit coupling makes to the gap is from HSE06 made self-consistent with it.", "The gap with the coupling is the one to compare with measurement.", "In our tests on 16 gaps under 4 eV, HSE06 with the coupling was 0.2 eV narrower than measured on average, and it can be 1 eV narrower in an ionic crystal.", "Coordinates of k are in the reciprocal axes of the conventional cell.", "The remaining notes are on the crystal's structure and ground state.", "The ground state's two gaps alone don't show whether spin–orbit coupling has inverted the bands."], "caution": "Some of these results are doubtful; see the notes after them.", "structure": {"cell": {"a": 4.834, "c": 7.813}, "sites": [["Li", "2d", "1/3", "2/3", 0.3387], ["Sr", "1a", 0, 0, 0], ["Pb", "1b", 0, 0, 0.5], ["Sb", "2d", "1/3", "2/3", 0.7454]], "relaxed_in": "r²SCAN+rVV10", "starting_structure": "a calculated one from the Alexandria database"}, "values": {"band_gap_eV": 0.93, "gap_type": "indirect", "valence_top_at": "near k = (0, 0.11, 0.08)", "conduction_bottom_at": "L", "least_direct_gap_eV": 1.2, "least_direct_gap_at": "A", "band_gap_with_spin_orbit_eV": 0.23, "least_direct_gap_with_spin_orbit_eV": 0.34}, "ground_state": {"method": "r²SCAN+rVV10", "program": "dft", "energy_above_hull_meV_per_atom": 10, "band_gap_eV": 0.8, "band_gap_with_spin_orbit_eV": 0.18, "magnetic_order": "none"}, "notes_on_the_results": {"notes": ["In so narrow a gap the coupling may have inverted the bands, which this calculation doesn't check."]}, "run_times": {"this_property": ["HSE06 single point with band energies (6 atoms, 144 k-points, bands at 3 k-points): 24 s on 16 vCPUs (AMD EPYC).", "HSE06+SOC single point with band energies, 3 runs (6 atoms, 144 k-points): from 2.7 min to 4.9 min (both of those: bands at 4 k-points) on 16 vCPUs, summing to 11 min.", "Together these used 3.0 vCPU-hours."]}}